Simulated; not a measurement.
{"film": "amorphous In–Ga oxide (In:Ga = 1:2)", "defect": "an oxygen vacancy", "method": "Plane-wave PAW DFT in VASP 6.6.1, with the potentials In_d, Ga_d_GW, Zn, O and H, at 450 eV, in a periodic amorphous cell of about 72 metal atoms, made self-consistent at the one k-point (¼, ¼, ¼). Each run begins with a rough one in PBEsol, which in a charged cell gives a BRMIX warning, as it starts from neutral atoms. Every run is a single point at a structure that r²SCAN relaxed in our DFT code, in a cell that a learned potential had quenched. A defect's structure is a minimum from a search about one site. It needn't be the lowest there, nor its charge the stable one. The cell has one defect for about 100 O, and a uniform background cancels any charge. Its O are matched to the perfect film's by the least movement, which also names any vacant site, and a distance from the defect is from the nearest of that site and its H. r²SCAN and LAK are meta-GGAs, and HSE06 is a screened hybrid. A shift is a core electron's binding energy, as XPS sees it, less its element's mean in the perfect cell. An initial-state shift has no hole, and is that of the depth of r²SCAN's 1s level, for the metals too. A shift with the hole comes from the cost in total energy of taking an electron from one atom's O 1s, In 3d, Ga 2p or Zn 2p shell and out of the cell, while the valence electrons relax, without spin, and the atoms and the other core electrons are held. That cost less the 1s level's depth is set against its mean over eight O, or two atoms of that metal, drawn at random from the perfect cell, and the difference is added to the initial-state shift. A defect's cell is aligned with the perfect one on the levels of the half of the atoms that lie furthest from the defect. The atoms described are any hydroxyl's O, the nearest metal to any H on metal and, where electrons are trapped, the nearby metal or pair of metals whose spheres gain most s electrons in r²SCAN. Beside an H, those must also match the metals that hold the electrons in our DFT code. If that leaves no O or no metal, the most changed one is added, which is that within 4 Å whose 1s level the defect moves most, up or down. In, Ga and Zn count as bonded to O within 2.65, 2.35 and 2.5 Å, and to H within 2.45, 2.2 and 2.25, and H to O within 1.3.", "film's_making": "The film is modelled by 8 cubic, periodic and stoichiometric cells of 180 atoms, with no surface and no hydrogen of their own. A learned potential cooled each from a melt, at 10 K/ps from 1,900 to 700 K, at no pressure. r²SCAN relaxed the cells to zero pressure, though a cube keeps a shear stress of about 1 GPa, and aged them: it put a vacancy (neutral, and +2) or a proton at each O, or a hydride beside each metal atom, relaxed, undid that and relaxed again, and kept any form that was over 0.04 eV lower with no O–O or metal–metal bond. A wider search can still find lower ones. A sputtered or ALD film isn't made so, and its structure may differ.", "known_errors": "An initial-state shift can have the wrong sign beside a defect: in our first 450 or so defects, r²SCAN's hole added 0.4 to 1.0 eV at a hydroxyl, and took 0.3 to 1.0 eV from a metal with trapped electrons, 0.2 ± 0.1 from a hydride's metal and 0.1 ± 0.2 from an O beside a vacancy. Beside a charged defect that was alone, with no free carriers, the shifts would be roughly 0.2 eV higher for each positive charge and lower for each negative one, which can be 100% of them, and that isn't added. The few drawn atoms leave the zero of the shifts with a hole unsure by about 0.04 eV, or 8% of a shift of 0.5 eV. In five defects' cells, a cutoff of 600 eV or four k-points moved r²SCAN's shifts by at most 0.01 eV, or 2% of their mean size. Between gases, such shifts were within about 5% of those of PySCF with all electrons, though each metal had only two or three gases. No larger cell was tried, and no second code has repeated a film.", "lab_check": "Against hydroxyls' measured O 1s shifts in eight crystalline hydroxides and oxyhydroxides, r²SCAN's were 14% (0.16 eV) off on average, mostly too small, which passes our bar of 25%. LAK's and HSE06's were 12% off. In amorphous InGaZnO₄, ZnGa₂O₄ and ZnAl₂O₄, seven separations of O 1s from a metal's line, less the same in that metal's own oxide, were 92% (0.23 eV) off in r²SCAN, which misses that bar, though the sources themselves scatter by 0.1 to 0.3 eV. The shifts of metal–metal bonds in GaSe and InSe had the right sign and were 33% too small, but are too few for a test. No shift at a vacancy or a hydride was checked.", "series": "XPS shifts: oxygen vacancies in amorphous In–Ga oxide (In:Ga = 1:2)", "cell": {"name": "cell 1, site 152, from a later search", "atoms_with_no_defect": "In24 Ga48 O108", "side_Å": 13.02, "film's_density_g/cm³": 5.82}, "charge": "0", "metals_about_the_vacant_site_in_the_perfect_film": "InGa2", "atoms_within_4_Å_of_the_defect_or_described_below,_by_their_numbers_in_this_cell,_xyz_in_Å": "the vacant site: 0.00 0.00 0.00; O 137: -1.09 0.84 0.72; Ga 52: 0.50 0.20 1.52; Ga 27: -1.50 0.28 -1.04; In 2: 2.07 0.62 -0.37; O 107: -0.54 -1.05 -1.92; O 94: 1.01 2.57 -0.53; O 132: 0.19 -1.15 2.78; O 124: 0.49 1.84 2.39; O 136: 2.04 0.12 -2.32; O 159: -2.38 -1.54 1.40; O 77: -0.42 -3.15 0.13; Ga 35: -0.94 2.80 1.26; O 110: -1.57 1.57 -2.41; O 90: -3.32 0.62 -0.48; Ga 38: 0.51 -3.13 -1.54; Ga 42: -2.28 -2.92 0.16; Ga 61: -3.42 0.04 1.54; O 149: 2.27 -2.66 -1.38; Ga 45: -1.61 -1.47 3.11; In 13: 0.79 -0.53 -3.74; O 176: -1.84 3.39 -0.31; O 91: -3.04 -2.06 -1.26; In 7: -0.48 3.43 -1.90", "atoms": [{"line": "O 1s of atom 91", "is": "the most changed O within 4 Å", "neighbours_(and_how_many_O_each_metal_has)": "Ga at 1.82 Å (4 O), In at 2.11 Å (6 O), In at 2.14 Å (6 O)", "from_the_defect_Å": 3.88, "in_the_perfect_film": "Ga at 1.86 Å (4 O), Ga at 2.12 Å (5 O), In at 2.18 Å (6 O), In at 2.20 Å (6 O)", "moved_from_there_Å": 0.47, "initial-state_shift_in_r²SCAN_eV": -0.23, "of_which_the_change_from_the_perfect_film_eV": -0.64, "shift_with_the_hole_eV": {"r²SCAN": -0.22, "LAK": -0.23, "HSE06": -0.23}}, {"line": "In 3d of atom 2", "is": "a metal with a share of the trapped electrons", "neighbours": "O at 2.01, 2.10 and 2.22 Å; nearest metal Ga at 2.49 Å", "from_the_defect_Å": 2.19, "in_the_perfect_film": "O at 2.05, 2.05, 2.15, 2.15 and 2.28 Å; nearest metal Ga at 3.02 Å", "moved_from_there_Å": 0.24, "s_electrons_gained_in_r²SCAN": 0.17, "initial-state_shift_in_r²SCAN_eV": 0.09, "of_which_the_change_from_the_perfect_film_eV": 0.2, "shift_with_the_hole_eV": {"r²SCAN": -0.25, "LAK": -0.32, "HSE06": -0.28}}, {"line": "Ga 2p of atom 52", "is": "a metal with a share of the trapped electrons", "neighbours": "O at 1.87, 1.87 and 1.89 Å; nearest metal In at 2.49 Å", "from_the_defect_Å": 1.61, "in_the_perfect_film": "O at 1.81, 1.84, 1.85 and 1.86 Å; nearest metal Ga at 2.93 Å", "moved_from_there_Å": 0.68, "s_electrons_gained_in_r²SCAN": 0.1, "initial-state_shift_in_r²SCAN_eV": 0.39, "of_which_the_change_from_the_perfect_film_eV": 0.35, "shift_with_the_hole_eV": {"r²SCAN": -0.01, "LAK": -0.05, "HSE06": -0.03}}], "other_atoms_within_4_Å": {"columns": "the atom (and its neighbours), its distance from the defect in Å, its initial-state shift in r²SCAN, and the change in that from the perfect film, in eV", "rows": ["O 137 (Ga3) 1.55 0.50 0.10", "Ga 27 (4 O, was 5 O) 1.85 0.57 0.23", "O 107 (In2Ga, was In2Ga2) 2.25 -0.02 0.38", "O 94 (In2Ga) 2.81 -0.17 0.21", "O 132 (InGa2) 3.01 1.01 0.38", "O 124 (Ga3, was InGa2) 3.06 0.14 -0.18", "O 136 (In2Ga) 3.09 -0.99 0.13", "O 159 (Ga3) 3.16 0.11 0.16", "O 77 (InGa2) 3.18 0.40 0.10", "Ga 35 (5 O, was 4 O) 3.21 0.23 0.08", "O 110 (In2Ga) 3.27 0.19 0.06", "O 90 (In2Ga2) 3.41 0.52 0.16", "Ga 38 (4 O, was 5 O) 3.53 0.09 0.27", "Ga 42 (4 O) 3.70 -0.03 -0.12", "Ga 61 (5 O, was 6 O) 3.74 0.43 0.32", "O 149 (InGa2) 3.76 -0.73 0.16", "Ga 45 (4 O) 3.80 0.38 0.20", "In 13 (5 O) 3.86 -0.24 0.18", "O 176 (In2Ga) 3.87 -0.15 -0.43", "In 7 (6 O) 3.96 -0.29 -0.10"]}, "initial-state_shifts_in_r²SCAN_of_the_cell's_107_O": {"mean_change_from_the_perfect_film_of_the_13_within_4_Å_eV": 0.05, "greatest_eV": {"here": 1.01, "at_the_same_sites_in_the_perfect_film": 0.63}, "number_over_+0.8_eV": {"here": 2, "at_the_same_sites_in_the_perfect_film": 0}}, "mean_seconds_for_one_hole_on_16_vCPUs,_with_the_last_two_starting_from_r²SCAN's_orbitals": {"the start in PBEsol": 302, "r²SCAN": 468, "LAK": 621, "HSE06": 3073}, "run_times": ["r²SCAN ground state, with core levels and field gradients, in VASP, 2 runs (179 to 180 atoms): 533 to 1,199 s each on 16 vCPUs (AMD EPYC).", "single points with a core hole in r²SCAN, then LAK, then HSE06, in VASP, 3 runs (179 atoms): 4,296 to 4,697 s each on 16 vCPUs (AMD EPYC).", "LAK ground state, with core levels and field gradients, in VASP (179 atoms): 859 s on 16 vCPUs (Intel Xeon).", "HSE06 ground state, with core levels and field gradients, in VASP (179 atoms): 4,584 s on 16 vCPUs (AMD EPYC)."]}